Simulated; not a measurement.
{"series": "Ions by the loss of H from MH3F, in the gas", "what_changes": "the central atom, M", "about": "These values are gathered from the members' own records, and the series may have further members that aren't given here. A pair of members is compared in the methods that have both. The methods disagree on it if two put it in opposite orders, each by more than any stated margin, and it's otherwise too close to tell if one is within that margin. Signs are counted likewise. A percentage is null where the mean size is within the margin. Agreement between methods doesn't show that they're right.", "quantities": [{"quantity": "the threshold at 0 K of dissociative attachment, with the electron on what is lost, in eV", "methods_and_checks": ["A threshold is the least energy that an electron has to bring for the parts at rest, with no barrier or resonance calculated, and a negative one means that the step gives out energy. Single points in PySCF, in a triple-zeta basis with diffuse functions (quadruple zeta for CCSD(T)), on ωB97X-D3(BJ) structures, with a shared spin–orbit shift and, unless the value is vertical, zero-point energy. A member may never have been made. Each ion has the lowest form that any start reached. Other isomers weren't searched for, and may lie lower. Thresholds of attachment aren't checked against measurements."], "members": [{"member": "e⁻ + CH3F → CH2F + H⁻", "ωB97M-V": 3.51, "PBE0-D3(BJ)": 3.54, "r²SCAN-D4": 3.38, "B2GP-PLYP-D3(BJ)": 3.69, "CCSD(T)": 3.57}, {"member": "e⁻ + SiH3F → SiH2F + H⁻", "ωB97M-V": 3.24, "PBE0-D3(BJ)": 3.2, "r²SCAN-D4": 3.11, "B2GP-PLYP-D3(BJ)": 3.4, "CCSD(T)": 3.29}, {"member": "e⁻ + GeH3F → GeH2F + H⁻", "ωB97M-V": 2.77, "PBE0-D3(BJ)": 2.85, "r²SCAN-D4": 2.77, "B2GP-PLYP-D3(BJ)": 3.01, "CCSD(T)": 2.91}, {"member": "e⁻ + SnH3F → SnH2F + H⁻", "ωB97M-V": 2.41, "PBE0-D3(BJ)": 2.47, "r²SCAN-D4": 2.37, "B2GP-PLYP-D3(BJ)": 2.6, "CCSD(T)": 2.49}], "agreement": {"margin": 0.05, "all methods": {"on_each_member's_sign": {"agree": 4, "disagree": 0}, "on_each_pair's_order": {"agree": 6, "disagree": 0}}, "PBE0-D3(BJ) against ωB97M-V": {"on_each_member's_sign": {"agree": 4, "disagree": 0}, "on_each_pair's_order": {"agree": 6, "disagree": 0}, "mean_difference": 0.0325, "mean_absolute_difference_as_percent_of_the_mean_size": 1.8, "mean_absolute_difference_in_changes_between_members_as_percent_of_their_mean_size": 10.3}, "r²SCAN-D4 against ωB97M-V": {"on_each_member's_sign": {"agree": 4, "disagree": 0}, "on_each_pair's_order": {"agree": 6, "disagree": 0}, "mean_difference": -0.075, "mean_absolute_difference_as_percent_of_the_mean_size": 2.5, "mean_absolute_difference_in_changes_between_members_as_percent_of_their_mean_size": 12.7}, "B2GP-PLYP-D3(BJ) against ωB97M-V": {"on_each_member's_sign": {"agree": 4, "disagree": 0}, "on_each_pair's_order": {"agree": 6, "disagree": 0}, "mean_difference": 0.192, "mean_absolute_difference_as_percent_of_the_mean_size": 6.5, "mean_absolute_difference_in_changes_between_members_as_percent_of_their_mean_size": 6.6}, "CCSD(T) against ωB97M-V": {"on_each_member's_sign": {"agree": 4, "disagree": 0}, "on_each_pair's_order": {"agree": 6, "disagree": 0}, "mean_difference": 0.0825, "mean_absolute_difference_as_percent_of_the_mean_size": 2.8, "mean_absolute_difference_in_changes_between_members_as_percent_of_their_mean_size": 7.7}}}, {"quantity": "the threshold at 0 K of dissociative ionisation, in eV", "methods_and_checks": ["A threshold is the least energy that an electron has to bring for the parts at rest, with no barrier or resonance calculated, and a negative one means that the step gives out energy. Single points in PySCF, in a triple-zeta basis with diffuse functions (quadruple zeta for CCSD(T)), on ωB97X-D3(BJ) structures, with a shared spin–orbit shift and, unless the value is vertical, zero-point energy. A member may never have been made. Each ion has the lowest form that any start reached. Other isomers weren't searched for, and may lie lower. The check that follows covers only the members that are marked as within it. On 16 measured thresholds of dissociative ionisation (of halomethanes, three hydrides and three carbonyls), ωB97M-V is off by a mean of 0.25 eV (2.1%), which passes the limit of 3% that was set beforehand, as do its trends."], "members": [{"member": "e⁻ + CH3F → CH2F⁺ + H + 2 e⁻", "note": "It's within the check.", "ωB97M-V": 13.22, "PBE0-D3(BJ)": 13.28, "r²SCAN-D4": 13.31, "B2GP-PLYP-D3(BJ)": 13.21, "CCSD(T)": 13.28}, {"member": "e⁻ + SiH3F → SiH2F⁺ + H + 2 e⁻", "ωB97M-V": 11.96, "PBE0-D3(BJ)": 11.98, "r²SCAN-D4": 12.06, "B2GP-PLYP-D3(BJ)": 11.93, "CCSD(T)": 12.05}, {"member": "e⁻ + GeH3F → GeH2F⁺ + H + 2 e⁻", "ωB97M-V": 11.75, "PBE0-D3(BJ)": 11.73, "r²SCAN-D4": 11.84, "B2GP-PLYP-D3(BJ)": 11.73, "CCSD(T)": 11.86}, {"member": "e⁻ + SnH3F → SnH2F⁺ + H + 2 e⁻", "ωB97M-V": 11.21, "PBE0-D3(BJ)": 11.14, "r²SCAN-D4": 11.22, "B2GP-PLYP-D3(BJ)": 11.15, "CCSD(T)": 11.26}], "agreement": {"margin": 0.05, "all methods": {"on_each_member's_sign": {"agree": 4, "disagree": 0}, "on_each_pair's_order": {"agree": 6, "disagree": 0}}, "PBE0-D3(BJ) against ωB97M-V": {"on_each_member's_sign": {"agree": 4, "disagree": 0}, "on_each_pair's_order": {"agree": 6, "disagree": 0}, "mean_difference": -0.0025, "mean_absolute_difference_as_percent_of_the_mean_size": 0.4, "mean_absolute_difference_in_changes_between_members_as_percent_of_their_mean_size": 6.9}, "r²SCAN-D4 against ωB97M-V": {"on_each_member's_sign": {"agree": 4, "disagree": 0}, "on_each_pair's_order": {"agree": 6, "disagree": 0}, "mean_difference": 0.0725, "mean_absolute_difference_as_percent_of_the_mean_size": 0.6, "mean_absolute_difference_in_changes_between_members_as_percent_of_their_mean_size": 4.3}, "B2GP-PLYP-D3(BJ) against ωB97M-V": {"on_each_member's_sign": {"agree": 4, "disagree": 0}, "on_each_pair's_order": {"agree": 6, "disagree": 0}, "mean_difference": -0.03, "mean_absolute_difference_as_percent_of_the_mean_size": 0.2, "mean_absolute_difference_in_changes_between_members_as_percent_of_their_mean_size": 2.6}, "CCSD(T) against ωB97M-V": {"on_each_member's_sign": {"agree": 4, "disagree": 0}, "on_each_pair's_order": {"agree": 6, "disagree": 0}, "mean_difference": 0.0775, "mean_absolute_difference_as_percent_of_the_mean_size": 0.6, "mean_absolute_difference_in_changes_between_members_as_percent_of_their_mean_size": 3.4}}}, {"quantity": "the threshold at 0 K of dissociative attachment, with the electron on what remains, in eV", "methods_and_checks": ["A threshold is the least energy that an electron has to bring for the parts at rest, with no barrier or resonance calculated, and a negative one means that the step gives out energy. Single points in PySCF, in a triple-zeta basis with diffuse functions (quadruple zeta for CCSD(T)), on ωB97X-D3(BJ) structures, with a shared spin–orbit shift and, unless the value is vertical, zero-point energy. A member may never have been made. Each ion has the lowest form that any start reached. Other isomers weren't searched for, and may lie lower. Thresholds of attachment aren't checked against measurements."], "members": [{"member": "e⁻ + CH3F → CH2F⁻ + H", "ωB97M-V": 4.05, "PBE0-D3(BJ)": 4.11, "r²SCAN-D4": 4.07, "B2GP-PLYP-D3(BJ)": 4.1, "CCSD(T)": 4.1}, {"member": "e⁻ + SiH3F → SiH2F⁻ + H", "ωB97M-V": 2.46, "PBE0-D3(BJ)": 2.4, "r²SCAN-D4": 2.48, "B2GP-PLYP-D3(BJ)": 2.57, "CCSD(T)": 2.55}, {"member": "e⁻ + GeH3F → GeH2F⁻ + H", "ωB97M-V": 1.48, "PBE0-D3(BJ)": 1.47, "r²SCAN-D4": 1.49, "B2GP-PLYP-D3(BJ)": 1.56, "CCSD(T)": 1.6}, {"member": "e⁻ + SnH3F → SnH2F⁻ + H", "ωB97M-V": 0.82, "PBE0-D3(BJ)": 0.77, "r²SCAN-D4": 0.77, "B2GP-PLYP-D3(BJ)": 0.78, "CCSD(T)": 0.83}], "agreement": {"margin": 0.05, "all methods": {"on_each_member's_sign": {"agree": 4, "disagree": 0}, "on_each_pair's_order": {"agree": 6, "disagree": 0}}, "PBE0-D3(BJ) against ωB97M-V": {"on_each_member's_sign": {"agree": 4, "disagree": 0}, "on_each_pair's_order": {"agree": 6, "disagree": 0}, "mean_difference": -0.015, "mean_absolute_difference_as_percent_of_the_mean_size": 2.0, "mean_absolute_difference_in_changes_between_members_as_percent_of_their_mean_size": 3.7}, "r²SCAN-D4 against ωB97M-V": {"on_each_member's_sign": {"agree": 4, "disagree": 0}, "on_each_pair's_order": {"agree": 6, "disagree": 0}, "mean_difference": 0.0, "mean_absolute_difference_as_percent_of_the_mean_size": 1.1, "mean_absolute_difference_in_changes_between_members_as_percent_of_their_mean_size": 2.1}, "B2GP-PLYP-D3(BJ) against ωB97M-V": {"on_each_member's_sign": {"agree": 4, "disagree": 0}, "on_each_pair's_order": {"agree": 6, "disagree": 0}, "mean_difference": 0.05, "mean_absolute_difference_as_percent_of_the_mean_size": 3.2, "mean_absolute_difference_in_changes_between_members_as_percent_of_their_mean_size": 4.5}, "CCSD(T) against ωB97M-V": {"on_each_member's_sign": {"agree": 4, "disagree": 0}, "on_each_pair's_order": {"agree": 6, "disagree": 0}, "mean_difference": 0.0675, "mean_absolute_difference_as_percent_of_the_mean_size": 3.1, "mean_absolute_difference_in_changes_between_members_as_percent_of_their_mean_size": 3.5}}}]}